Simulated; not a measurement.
{"formula": "Gd2O2IBr", "space_group": "P4mm", "property": "band gap", "method": {"name": "HSE06, without phonons or spin–orbit coupling, but for the values that name the coupling", "program": "dft", "known_error": "In our tests on crystals other than halides to which it gave 4 to 6 eV, HSE06 missed 14 measured band gaps by 0.4 eV on average, nearly always too narrow, and 28 edges of absorption by as much, either way."}, "notes": ["The least direct gap is taken within one spin.", "That is with the moments along c, and is only an estimate, since a magnet's band edges may be other states in the two methods.", "The remaining notes are on the crystal's structure and ground state.", "r²SCAN+rVV10 can choose the wrong magnetic order, or give one to a crystal that really has none."], "caution": "The crystal's structure or ground state is in some doubt; see the notes after the results.", "values": {"band_gap_eV": 4.54, "gap_type": "between opposite spins", "valence_top_at": "R", "conduction_bottom_at": "Γ", "least_direct_gap_eV": 4.7, "least_direct_gap_at": "Γ", "band_gap_with_spin_orbit_eV": 4.29}, "structure": {"cell": {"a": 3.922, "c": 8.688}, "sites": [["Gd", "1a", 0, 0, 0], ["Gd", "1b", 0.5, 0.5, 0.2627], ["O", "2c", 0.5, 0, 0.1321], ["I", "1a", 0, 0, 0.4798], ["Br", "1b", 0.5, 0.5, 0.817]], "relaxed_in": "r²SCAN+rVV10", "starting_structure": "a calculated one, made by putting other elements into a structure from the Materials Project or the Crystallography Open Database and relaxing it with the learned potential PET-OMat"}, "ground_state": {"method": "r²SCAN+rVV10", "program": "dft", "energy_above_hull_meV_per_atom": 5, "band_gap_eV": 3.48, "band_gap_with_spin_orbit_eV": 3.24, "magnetic_order": "ferrimagnetic", "kind_of_order_is_decided_in_this_method": false}, "notes_on_the_results": {"notes": ["The valence top is in the spin of the negative moments, and the conduction bottom in the other.", "The gap with spin–orbit coupling is HSE06's, less the 0.25 eV that the coupling takes from the gap in r²SCAN+rVV10 on this structure.", "The remaining notes are on the crystal's structure and ground state.", "The magnetic order is undecided, since the lowest states are too close to rank with confidence. Its opposed Gd moments are equal, as in an antiferromagnet, and it counts as ferrimagnetic only because no symmetry relates their sites."]}, "run_times": {"this_property": ["HSE06 single point with band energies, 2 runs (6 atoms, 75 k-points, spin-polarised): 25 s (bands at 7 k-points) and 36 s (bands at 2 k-points) on 16 vCPUs (Intel Xeon)."]}}